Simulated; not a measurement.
{"formula": "KErW2O8", "space_group": "C2/c", "property": "vacancy", "of": {"defect": "O vacancy", "site": ["O", "8f", 0.0232, 0.391, 0.9692], "charge": 0}, "method": {"name": "r²SCAN supercell, relaxed in a fixed cell", "program": "our DFT code", "known_error": "In 25 pure metals the vacancy's energy was 0.3 eV from the measured one on average and up to 1.1 eV off, and O's in twelve oxides 0.8 eV and up to 1.9; no alloy or metallic compound was checked, and of magnetic compounds only two oxides, whose O vacancies were 0.3 and 0.9 eV too high."}, "notes": ["It is in a supercell of 96 atoms that repeats every 10.6 Å.", "The 4f electrons of Er are held in the core, so a vacancy's electrons or holes can't change their number here. If they do in the real crystal, the vacancy takes less energy.", "In the compound the chemical potential of O is at most its element's, and wherever it is lower, the vacancy costs less by as much.", "Only the neutral defect was calculated, though in a crystal with a gap a charged one may cost less.", "An element's sites are numbered in the order in which the structure lists them.", "The values leave out spin–orbit coupling.", "The remaining notes are on the crystal's structure and ground state.", "Er is calculated as trivalent, with its 4f electrons held in the core, so their moment and levels are left out. Its PAW file is pslibrary's, regenerated with an added f projector that was set by agreement with VASP.", "The gap in r²SCAN is usually too narrow, but the 4f levels that are left out, above all Pr's and Tb's, can really lie inside a wide gap, and make the real one narrower still.", "The ground state's values with spin–orbit coupling are our DFT code's without it, plus the changes that VASP finds in r²SCAN, since our DFT code can't add it with our PAW files that hold 4f electrons in the core."], "structure": {"cell": {"a": 10.614, "b": 10.287, "c": 7.516, "beta": 130.8}, "sites": [["K", "4e", 0, 0.2006, 0.25], ["Er", "4e", 0, 0.7722, 0.25], ["W", "8f", 0.1974, 0.5005, 0.7361], ["O", "8f", 0.0232, 0.391, 0.9692], ["O", "8f", 0.125, 0.0825, 0.6885], ["O", "8f", 0.1918, 0.4236, 0.4443], ["O", "8f", 0.2235, 0.1579, 0.1231]], "relaxed_in": "r²SCAN", "starting_structure": "a calculated one from the Materials Project"}, "values": {"formation_energy_with_its_atom_put_in_its_element_eV": 5.57, "the_same_with_no_atom_moved_eV": 5.91, "element_as": "O₂ molecules", "change_of_net_moment_without_4f_moments_muB": 0.0}, "ground_state": {"method": "r²SCAN", "program": "our DFT code", "energy_above_hull_meV_per_atom": 0, "magnetic_order_without_4f_moments": "none"}, "notes_on_the_results": {"notes": ["Of the sites that DFT relaxed, the cheapest is O1.", "Relaxing moves the nearest atoms: 2 W by 0.05 Å inwards on average; 1 Er by 0.01 Å outwards.", "The crystal's gap in r²SCAN is 4.07 eV, and the vacancy leaves 2.0 electrons in it, about 2.6 eV above the valence band.", "A learned potential (PET-OMat) gave DFT its first guesses, and found no other low minimum by pushing the atoms around this vacancy. From the undistorted crystal, DFT reached the same energy. Also relaxed: O3 from its first guess, 0.01 eV higher (its largest move is W's 0.51 Å, its shortest new contact is O–W at 1.88 Å and its highest filled level lies about 3.4 eV above the valence band); O3 from the undistorted crystal, 0.23 eV higher (its largest move is O's 0.28 Å and its highest filled level lies about 2.5 eV above the valence band); O2, 0.30 eV higher (its largest move is O's 0.26 Å and its highest filled level lies about 3.0 eV above the valence band); O4, 0.31 eV higher."]}, "run_times": {"this_property": ["The learned potential PET-OMat, relaxations of a supercell with a vacancy (95 atoms, 4 defect positions): 3.8 min on 16 vCPUs (AMD EPYC).", "Our DFT code, r²SCAN relaxation in a fixed cell, 13 runs (6 k-points): from 49 s (95 atoms, 11 steps) to 3.4 min (95 atoms, 10 steps) on 16 vCPUs, summing to 25 min.", "Our DFT code, r²SCAN single point, 24 runs (95 atoms): from 27 s to 3.0 min (both of those: 6 k-points, spin-polarised) on 16 vCPUs, summing to 35 min.", "Our DFT code, r²SCAN single point, 2 runs (24 atoms): 17 s (24 k-points) and 27 s (4×4×4 k-mesh) on 4 vCPUs (Intel Xeon).", "Together these used 17 vCPU-hours.", "Its runs, timed or not, include those on the perfect crystal, but not any shared ones behind its element's energy."]}}